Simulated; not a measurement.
{"material": "amorphous La₀.₇B₀.₃O₁.₀₉N₀.₂₇ on 4H-SiC", "family": "amorphous insulators on GaN and silicon carbide", "design": {"channel": "4H-SiC", "host": "La", "guest": "B", "share": 0.3, "nitrogen": 0.2}, "what": "one periodic stack of amorphous La₀.₇B₀.₃O₁.₀₉N₀.₂₇ and 4H-SiC(0001), with two interfaces", "formula": "La28B12C120H24N12O54Si120", "method": "Quenched from the melt with the learned potential PET-MAD, and partly relaxed in r²SCAN with the channel's inner planes held. The barriers use this stack's line-up, HSE06 edges for the channel, and dielectric-dependent PBE0 edges for the vibrating glass. The channel is two mirrored halves, whose backs are capped with hydrogen and face each other across a gap.", "check_against_measurements": {"summary": "Barriers for holes were compared with 18 photoemission values from three groups, mostly of simple oxides on GaN. A change of insulator within one group's values was 0.63 eV off, against 1.03 eV for predicting no change, but among the metal oxides alone it was hardly better than predicting no change. Barriers for electrons failed the same check (1.6 eV off, no better than no change), and oxynitrides, the interface's own dipole and the other properties are unchecked.", "properties": {"barrier for holes": {"bar": "missed, with an error in a change of 0.63 eV, where 0.5 was allowed and predicting no change gives 1.03", "least_change_taken_as_resolved": "0.65 eV"}}, "failed": {"barrier for electrons": "an error in a change of 1.63 eV, against a bar of 0.50 and 1.60 for predicting no change"}}, "known_limit": "Against 12 measured cases on GaN and SiC, ten of this method's conduction edges were within about 0.8 eV, as often high as low. MgO's was about 3 eV too low, and that of an oxide of Al and Ti 1.5 eV too high. So a change in the barrier for electrons between insulators was no better than predicting none.", "caveats": ["By our own rule, a cell is partly crystallised if its cations' strongest Bragg peak is over half a perfect crystal's. Glassy ones have 0.15 to 0.4 of it, and some lie between.", "The hybrid's gaps of these glasses can miss those of real films by about 2 eV either way. Silica's is 9.9 eV against a measured 8.9 (Afanas'ev and Stesmans, 2000), and MgO's barriers on GaN are 2.3 eV for holes and 0.1 for electrons, against a measured 1.2 and 2.8 (Supardan and colleagues, 2019)."], "quench_ps": 13.8, "partly_crystallised": false, "strongest_bragg_peak_of_the_cations": 0.22, "barriers_ev": {"electrons": 0.769, "holes": 0.499}, "r2scan_gap_at_one_k_point_ev": 0.982, "largest_force_left_ev_angstrom": 0.545, "structure_from_learned_potential": {"lattice_angstrom": [[9.228, 5.328, 0.0], [-9.228, 5.328, 0.0], [0.0, 0.0, 46.312]], "sites_fractional": [["Si", 0.0037, 0.5043, 0.5931], ["Si", 0.1746, 0.84, 0.5905], ["Si", 0.0037, 0.005, 0.5937], ["Si", 0.1717, 0.3355, 0.5899], ["Si", 0.3344, 0.6604, 0.5912], ["Si", 0.3387, 0.1712, 0.5919], ["Si", 0.4984, 0.5031, 0.5893], ["Si", 0.665, 0.8384, 0.5924], ["Si", 0.4957, 0.9924, 0.5918], ["Si", 0.6682, 0.3328, 0.59], ["Si", 0.8341, 0.6691, 0.5948], ["Si", 0.8322, 0.1717, 0.5915], ["C", 0.1697, 0.6689, 0.5789], ["C", 0.3377, 0.0045, 0.5776], ["C", 0.1693, 0.1674, 0.5784], ["C", 0.3332, 0.4991, 0.5755], ["C", 0.4976, 0.8298, 0.5774], ["C", 0.5041, 0.3374, 0.578], ["C", 0.6698, 0.6712, 0.5795], ["C", 0.8361, 0.0048, 0.5794], ["C", 0.6634, 0.163, 0.5782], ["C", 0.8358, 0.503, 0.5793], ["C", 0.002, 0.8353, 0.5802], ["C", 0.0019, 0.336, 0.5789], ["Si", 0.1671, 0.6669, 0.5376], ["Si", 0.3342, 0.0008, 0.5371], ["Si", 0.1668, 0.1663, 0.5375], ["Si", 0.3332, 0.5001, 0.536], ["Si", 0.4993, 0.8324, 0.5371], ["Si", 0.5005, 0.3338, 0.537], ["Si", 0.6677, 0.6679, 0.5379], ["Si", 0.8341, 0.0011, 0.5379], ["Si", 0.6657, 0.1652, 0.5372], ["Si", 0.8341, 0.5013, 0.5378], ["Si", 0.9999, 0.8335, 0.5382], ["Si", 0.0002, 0.3338, 0.5375], ["C", 0.1667, 0.5, 0.5239], ["C", 0.3333, 0.8333, 0.5239], ["C", 0.1667, 1.0, 0.5239], ["C", 0.3333, 0.3333, 0.5239], ["C", 0.5, 0.6667, 0.5239], ["C", 0.5, 0.1667, 0.5239], ["C", 0.6667, 0.5, 0.5239], ["C", 0.8333, 0.8333, 0.5239], ["C", 0.6667, 1.0, 0.5239], ["C", 0.8333, 0.3333, 0.5239], ["C", 0.0, 0.6667, 0.5239], ["C", 0.0, 0.1667, 0.5239], ["Si", 0.1667, 0.5, 0.483], ["Si", 0.3333, 0.8333, 0.483], ["Si", 0.1667, 1.0, 0.483], ["Si", 0.3333, 0.3333, 0.483], ["Si", 0.5, 0.6667, 0.483], ["Si", 0.5, 0.1667, 0.483], ["Si", 0.6667, 0.5, 0.483], ["Si", 0.8333, 0.8333, 0.483], ["Si", 0.6667, 1.0, 0.483], ["Si", 0.8333, 0.3333, 0.483], ["Si", 0.0, 0.6667, 0.483], ["Si", 0.0, 0.1667, 0.483], ["C", 0.1667, 0.6667, 0.4694], ["C", 0.3333, 0.0, 0.4694], ["C", 0.1667, 0.1667, 0.4694], ["C", 0.3333, 0.5, 0.4694], ["C", 0.5, 0.8333, 0.4694], ["C", 0.5, 0.3333, 0.4694], ["C", 0.6667, 0.6667, 0.4694], ["C", 0.8333, 0.0, 0.4694], ["C", 0.6667, 0.1667, 0.4694], ["C", 0.8333, 0.5, 0.4694], ["C", 0.0, 0.8333, 0.4694], ["C", 0.0, 0.3333, 0.4694], ["Si", 0.1667, 0.6667, 0.4286], ["Si", 0.3333, 0.0, 0.4286], ["Si", 0.1667, 0.1667, 0.4286], ["Si", 0.3333, 0.5, 0.4286], ["Si", 0.5, 0.8333, 0.4286], ["Si", 0.5, 0.3333, 0.4286], ["Si", 0.6667, 0.6667, 0.4286], ["Si", 0.8333, 0.0, 0.4286], ["Si", 0.6667, 0.1667, 0.4286], ["Si", 0.8333, 0.5, 0.4286], ["Si", 0.0, 0.8333, 0.4286], ["Si", 0.0, 0.3333, 0.4286], ["C", 1.0, 0.5, 0.4152], ["C", 0.1667, 0.8333, 0.4152], ["C", 0.0, 0.0, 0.4152], ["C", 0.1667, 0.3333, 0.4152], ["C", 0.3333, 0.6667, 0.4152], ["C", 0.3333, 0.1667, 0.4152], ["C", 0.5, 0.5, 0.4152], ["C", 0.6667, 0.8333, 0.4152], ["C", 0.5, 1.0, 0.4152], ["C", 0.6667, 0.3333, 0.4152], ["C", 0.8333, 0.6667, 0.4152], ["C", 0.8333, 0.1667, 0.4152], ["Si", 1.0, 0.5, 0.3743], ["Si", 0.1667, 0.8333, 0.3743], ["Si", 0.0, 0.0, 0.3743], ["Si", 0.1667, 0.3333, 0.3743], ["Si", 0.3333, 0.6667, 0.3743], ["Si", 0.3333, 0.1667, 0.3743], ["Si", 0.5, 0.5, 0.3743], ["Si", 0.6667, 0.8333, 0.3743], ["Si", 0.5, 1.0, 0.3743], ["Si", 0.6667, 0.3333, 0.3743], ["Si", 0.8333, 0.6667, 0.3743], ["Si", 0.8333, 0.1667, 0.3743], ["C", 0.1667, 0.6667, 0.3606], ["C", 0.3333, 0.0, 0.3606], ["C", 0.1667, 0.1667, 0.3606], ["C", 0.3333, 0.5, 0.3606], ["C", 0.5, 0.8333, 0.3606], ["C", 0.5, 0.3333, 0.3606], ["C", 0.6667, 0.6667, 0.3606], ["C", 0.8333, 0.0, 0.3606], ["C", 0.6667, 0.1667, 0.3606], ["C", 0.8333, 0.5, 0.3606], ["C", 0.0, 0.8333, 0.3606], ["C", 0.0, 0.3333, 0.3606], ["H", 0.1667, 0.6667, 0.3375], ["H", 0.3333, 0.0, 0.3375], ["H", 0.1667, 0.1667, 0.3375], ["H", 0.3333, 0.5, 0.3375], ["H", 0.5, 0.8333, 0.3375], ["H", 0.5, 0.3333, 0.3375], ["H", 0.6667, 0.6667, 0.3375], ["H", 0.8333, 0.0, 0.3375], ["H", 0.6667, 0.1667, 0.3375], ["H", 0.8333, 0.5, 0.3375], ["H", 0.0, 0.8333, 0.3375], ["H", 0.0, 0.3333, 0.3375], ["Si", 0.0144, 0.502, 0.997], ["Si", 0.1656, 0.8368, 0.998], ["Si", 0.9992, 0.003, 0.9968], ["Si", 0.1696, 0.3327, 0.9992], ["Si", 0.335, 0.6678, 0.0091], ["Si", 0.3319, 0.1654, 0.0063], ["Si", 0.5058, 0.5086, 0.9997], ["Si", 0.6672, 0.8356, 0.9999], ["Si", 0.4992, 0.9987, 0.9985], ["Si", 0.664, 0.3295, 0.9986], ["Si", 0.8344, 0.6667, 0.9978], ["Si", 0.8327, 0.1685, 0.9972], ["C", 0.1689, 0.6719, 0.0141], ["C", 0.334, 0.9987, 0.0137], ["C", 0.1647, 0.1657, 0.0142], ["C", 0.3353, 0.4996, 0.0141], ["C", 0.5022, 0.8362, 0.0147], ["C", 0.5012, 0.3374, 0.0135], ["C", 0.6702, 0.6698, 0.0137], ["C", 0.8338, 0.0027, 0.0124], ["C", 0.665, 0.1651, 0.0126], ["C", 0.8369, 0.4983, 0.011], ["C", 0.9996, 0.8353, 0.0119], ["C", 0.0026, 0.3324, 0.0126], ["Si", 0.1657, 0.6673, 0.055], ["Si", 0.3333, 0.9995, 0.0547], ["Si", 0.1651, 0.1658, 0.0548], ["Si", 0.3334, 0.4992, 0.0552], ["Si", 0.5012, 0.8349, 0.0554], ["Si", 0.5009, 0.3344, 0.0547], ["Si", 0.6681, 0.6675, 0.0542], ["Si", 0.834, 0.0007, 0.0534], ["Si", 0.6669, 0.1666, 0.0536], ["Si", 0.8343, 0.4994, 0.0529], ["Si", 0.9994, 0.8338, 0.0532], ["Si", 0.9997, 0.3327, 0.0535], ["C", 0.1667, 0.5, 0.0678], ["C", 0.3333, 0.8333, 0.0678], ["C", 0.1667, 1.0, 0.0678], ["C", 0.3333, 0.3333, 0.0678], ["C", 0.5, 0.6667, 0.0678], ["C", 0.5, 0.1667, 0.0678], ["C", 0.6667, 0.5, 0.0678], ["C", 0.8333, 0.8333, 0.0678], ["C", 0.6667, 1.0, 0.0678], ["C", 0.8333, 0.3333, 0.0678], ["C", 0.0, 0.6667, 0.0678], ["C", 0.0, 0.1667, 0.0678], ["Si", 0.1667, 0.5, 0.1087], ["Si", 0.3333, 0.8333, 0.1087], ["Si", 0.1667, 1.0, 0.1087], ["Si", 0.3333, 0.3333, 0.1087], ["Si", 0.5, 0.6667, 0.1087], ["Si", 0.5, 0.1667, 0.1087], ["Si", 0.6667, 0.5, 0.1087], ["Si", 0.8333, 0.8333, 0.1087], ["Si", 0.6667, 1.0, 0.1087], ["Si", 0.8333, 0.3333, 0.1087], ["Si", 0.0, 0.6667, 0.1087], ["Si", 0.0, 0.1667, 0.1087], ["C", 0.1667, 0.6667, 0.1224], ["C", 0.3333, 0.0, 0.1224], ["C", 0.1667, 0.1667, 0.1224], ["C", 0.3333, 0.5, 0.1224], ["C", 0.5, 0.8333, 0.1224], ["C", 0.5, 0.3333, 0.1224], ["C", 0.6667, 0.6667, 0.1224], ["C", 0.8333, 0.0, 0.1224], ["C", 0.6667, 0.1667, 0.1224], ["C", 0.8333, 0.5, 0.1224], ["C", 0.0, 0.8333, 0.1224], ["C", 0.0, 0.3333, 0.1224], ["Si", 0.1667, 0.6667, 0.1631], ["Si", 0.3333, 0.0, 0.1631], ["Si", 0.1667, 0.1667, 0.1631], ["Si", 0.3333, 0.5, 0.1631], ["Si", 0.5, 0.8333, 0.1631], ["Si", 0.5, 0.3333, 0.1631], ["Si", 0.6667, 0.6667, 0.1631], ["Si", 0.8333, 0.0, 0.1631], ["Si", 0.6667, 0.1667, 0.1631], ["Si", 0.8333, 0.5, 0.1631], ["Si", 0.0, 0.8333, 0.1631], ["Si", 0.0, 0.3333, 0.1631], ["C", 1.0, 0.5, 0.1766], ["C", 0.1667, 0.8333, 0.1766], ["C", 0.0, 0.0, 0.1766], ["C", 0.1667, 0.3333, 0.1766], ["C", 0.3333, 0.6667, 0.1766], ["C", 0.3333, 0.1667, 0.1766], ["C", 0.5, 0.5, 0.1766], ["C", 0.6667, 0.8333, 0.1766], ["C", 0.5, 1.0, 0.1766], ["C", 0.6667, 0.3333, 0.1766], ["C", 0.8333, 0.6667, 0.1766], ["C", 0.8333, 0.1667, 0.1766], ["Si", 1.0, 0.5, 0.2175], ["Si", 0.1667, 0.8333, 0.2175], ["Si", 0.0, 0.0, 0.2175], ["Si", 0.1667, 0.3333, 0.2175], ["Si", 0.3333, 0.6667, 0.2175], ["Si", 0.3333, 0.1667, 0.2175], ["Si", 0.5, 0.5, 0.2175], ["Si", 0.6667, 0.8333, 0.2175], ["Si", 0.5, 1.0, 0.2175], ["Si", 0.6667, 0.3333, 0.2175], ["Si", 0.8333, 0.6667, 0.2175], ["Si", 0.8333, 0.1667, 0.2175], ["C", 0.1667, 0.6667, 0.2311], ["C", 0.3333, 0.0, 0.2311], ["C", 0.1667, 0.1667, 0.2311], ["C", 0.3333, 0.5, 0.2311], ["C", 0.5, 0.8333, 0.2311], ["C", 0.5, 0.3333, 0.2311], ["C", 0.6667, 0.6667, 0.2311], ["C", 0.8333, 0.0, 0.2311], ["C", 0.6667, 0.1667, 0.2311], ["C", 0.8333, 0.5, 0.2311], ["C", 0.0, 0.8333, 0.2311], ["C", 0.0, 0.3333, 0.2311], ["H", 0.1667, 0.6667, 0.2542], ["H", 0.3333, 0.0, 0.2542], ["H", 0.1667, 0.1667, 0.2542], ["H", 0.3333, 0.5, 0.2542], ["H", 0.5, 0.8333, 0.2542], ["H", 0.5, 0.3333, 0.2542], ["H", 0.6667, 0.6667, 0.2542], ["H", 0.8333, 0.0, 0.2542], ["H", 0.6667, 0.1667, 0.2542], ["H", 0.8333, 0.5, 0.2542], ["H", 0.0, 0.8333, 0.2542], ["H", 0.0, 0.3333, 0.2542], ["O", 0.0472, 0.2736, 0.8351], ["O", 0.0535, 0.898, 0.689], ["O", 0.008, 0.5078, 0.6285], ["N", 0.6999, 0.1606, 0.8126], ["O", 0.3745, 0.5894, 0.9099], ["O", 0.3621, 0.889, 0.7713], ["O", 0.4836, 0.9762, 0.964], ["O", 0.612, 0.9421, 0.6733], ["La", 0.8771, 0.34, 0.8521], ["La", 0.2809, 0.4204, 0.8171], ["O", 0.9824, 0.6354, 0.718], ["La", 0.4516, 0.355, 0.7409], ["La", 0.4219, 0.7487, 0.8668], ["N", 0.2815, 0.3192, 0.9042], ["O", 0.3525, 0.1813, 0.6266], ["La", 0.4307, 0.6965, 0.6966], ["La", 0.4519, 0.2864, 0.869], ["O", 0.131, 0.401, 0.7728], ["La", 0.3893, 0.2789, 0.944], ["O", 0.1227, 0.5524, 0.6947], ["O", 0.0083, 0.027, 0.9625], ["B", 0.584, 0.92, 0.6435], ["O", 0.1474, 0.594, 0.7457], ["O", 0.7359, 0.8244, 0.8261], ["La", 0.8101, 0.7055, 0.7342], ["B", 0.3359, 0.4956, 0.6365], ["O", 0.0099, 0.0149, 0.629], ["B", 0.7972, 0.9506, 0.8904], ["O", 0.7035, 0.527, 0.7647], ["B", 0.9766, 0.905, 0.7738], ["La", 0.38, 0.1146, 0.799], ["O", 0.6211, 0.1671, 0.8627], ["B", 0.7599, 0.2787, 0.6408], ["O", 0.2056, 0.8572, 0.6264], ["O", 0.5523, 0.2086, 0.7533], ["La", 0.6057, 0.084, 0.9193], ["O", 0.1767, 0.8364, 0.9636], ["La", 0.0348, 0.6938, 0.6638], ["La", 0.0192, 0.2057, 0.9286], ["O", 0.728, 0.484, 0.8577], ["La", 0.5842, 0.4554, 0.664], ["O", 0.3295, 0.6235, 0.6263], ["O", 0.5155, 0.8044, 0.7491], ["B", 0.7569, 0.5418, 0.8852], ["O", 0.8606, 0.2933, 0.9039], ["La", 0.6698, 0.7034, 0.9307], ["La", 0.1524, 0.7009, 0.8065], ["B", 0.08, 0.5896, 0.7196], ["O", 0.2986, 0.8251, 0.6687], ["O", 0.6395, 0.3158, 0.9636], ["La", 0.2915, 0.7193, 0.9444], ["N", 0.6584, 0.861, 0.6284], ["O", 0.507, 0.5133, 0.9648], ["O", 0.7847, 0.309, 0.6692], ["O", 0.3858, 0.4943, 0.8644], ["O", 0.8233, 0.6607, 0.9628], ["O", 0.4582, 0.3465, 0.8108], ["La", 0.0398, 0.3475, 0.6653], ["O", 0.468, 0.4989, 0.6244], ["O", 0.6439, 0.83, 0.9656], ["N", 0.4774, 0.9561, 0.6294], ["O", 0.1799, 0.689, 0.8548], ["La", 0.8544, 0.4669, 0.9368], ["La", 0.7801, 0.6326, 0.8164], ["O", 0.3402, 0.8493, 0.9031], ["La", 0.2076, 0.9398, 0.7331], ["O", 0.9216, 0.5051, 0.8101], ["O", 0.3337, 0.4764, 0.6668], ["O", 0.3732, 0.6662, 0.8132], ["La", 0.2205, 0.1337, 0.6667], ["B", 0.3406, 0.4632, 0.8942], ["La", 0.8225, 0.8934, 0.6658], ["O", 0.0228, 0.155, 0.6896], ["N", 0.9396, 0.0032, 0.887], ["B", 0.4285, 0.8642, 0.7482], ["O", 0.8335, 0.6708, 0.6306], ["B", 0.3341, 0.883, 0.6423], ["O", 0.8282, 0.1777, 0.9623], ["La", 0.7856, 0.3346, 0.7735], ["O", 0.8328, 0.2317, 0.7333], ["N", 0.6572, 0.8948, 0.8969], ["La", 0.6109, 0.1427, 0.7066], ["La", 0.6022, 0.8853, 0.7977], ["O", 0.8222, 0.2024, 0.6276], ["O", 0.2439, 0.0837, 0.8431], ["O", 0.4742, 0.9614, 0.8325], ["La", 0.1307, 0.8463, 0.8782], ["O", 0.001, 0.8001, 0.8356], ["N", 0.4525, 0.2525, 0.6945], ["La", 0.9886, 0.0264, 0.8367], ["O", 0.642, 0.4894, 0.9044], ["O", 0.4078, 0.9051, 0.721], ["B", 0.2016, 0.4957, 0.7509], ["O", 0.4538, 0.1701, 0.91], ["O", 0.3003, 0.4899, 0.7336], ["B", 0.6, 0.0975, 0.8364], ["O", 0.8942, 0.6366, 0.8951], ["N", 0.038, 0.822, 0.7733], ["O", 0.6771, 0.3241, 0.6261], ["N", 0.237, 0.1481, 0.7556], ["O", 0.1938, 0.3293, 0.965], ["N", 0.0562, 0.5182, 0.9615], ["La", 0.0256, 0.1789, 0.7423], ["N", 0.883, 0.9517, 0.7682], ["O", 0.1983, 0.3567, 0.6255], ["N", 0.6572, 0.6655, 0.6937]]}, "structure_after_r2scan": {"lattice_angstrom": [[9.228, 5.328, 0.0], [-9.228, 5.328, 0.0], [0.0, 0.0, 46.312]], "sites_fractional": [["Si", 0.0006, 0.5031, 0.5932], ["Si", 0.1727, 0.8372, 0.5902], ["Si", 0.002, 0.0029, 0.5938], ["Si", 0.1688, 0.3335, 0.5897], ["Si", 0.3319, 0.6591, 0.5919], ["Si", 0.3347, 0.1687, 0.5929], ["Si", 0.496, 0.5011, 0.5896], ["Si", 0.6621, 0.8379, 0.5926], ["Si", 0.4938, 0.9922, 0.5915], ["Si", 0.6659, 0.3309, 0.5897], ["Si", 0.8321, 0.6672, 0.5945], ["Si", 0.8303, 0.1699, 0.5913], ["C", 0.1677, 0.6667, 0.5788], ["C", 0.3352, 0.0037, 0.5776], ["C", 0.1672, 0.166, 0.5784], ["C", 0.3315, 0.4984, 0.5757], ["C", 0.4948, 0.8287, 0.5775], ["C", 0.501, 0.335, 0.5784], ["C", 0.6671, 0.6698, 0.5796], ["C", 0.8345, 0.0033, 0.5794], ["C", 0.6621, 0.1621, 0.5777], ["C", 0.8331, 0.5011, 0.579], ["C", 0.0006, 0.8335, 0.5799], ["C", 0.9998, 0.3349, 0.5789], ["Si", 0.167, 0.6663, 0.5377], ["Si", 0.3339, 0.0009, 0.5372], ["Si", 0.1665, 0.1659, 0.5376], ["Si", 0.3331, 0.5001, 0.5363], ["Si", 0.4985, 0.8318, 0.5373], ["Si", 0.4999, 0.3334, 0.5373], ["Si", 0.6673, 0.6676, 0.5381], ["Si", 0.8339, 0.0009, 0.538], ["Si", 0.6653, 0.1648, 0.5371], ["Si", 0.8337, 0.501, 0.5378], ["Si", 0.9997, 0.8332, 0.5382], ["Si", 0.9998, 0.3335, 0.5376], ["C", 0.1667, 0.5, 0.5239], ["C", 0.3333, 0.8333, 0.5239], ["C", 0.1667, 1.0, 0.5239], ["C", 0.3333, 0.3333, 0.5239], ["C", 0.5, 0.6667, 0.5239], ["C", 0.5, 0.1667, 0.5239], ["C", 0.6667, 0.5, 0.5239], ["C", 0.8333, 0.8333, 0.5239], ["C", 0.6667, 1.0, 0.5239], ["C", 0.8333, 0.3333, 0.5239], ["C", 0.0, 0.6667, 0.5239], ["C", 0.0, 0.1667, 0.5239], ["Si", 0.1667, 0.5, 0.483], ["Si", 0.3333, 0.8333, 0.483], ["Si", 0.1667, 1.0, 0.483], ["Si", 0.3333, 0.3333, 0.483], ["Si", 0.5, 0.6667, 0.483], ["Si", 0.5, 0.1667, 0.483], ["Si", 0.6667, 0.5, 0.483], ["Si", 0.8333, 0.8333, 0.483], ["Si", 0.6667, 1.0, 0.483], ["Si", 0.8333, 0.3333, 0.483], ["Si", 0.0, 0.6667, 0.483], ["Si", 0.0, 0.1667, 0.483], ["C", 0.1667, 0.6667, 0.4694], ["C", 0.3333, 0.0, 0.4694], ["C", 0.1667, 0.1667, 0.4694], ["C", 0.3333, 0.5, 0.4694], ["C", 0.5, 0.8333, 0.4694], ["C", 0.5, 0.3333, 0.4694], ["C", 0.6667, 0.6667, 0.4694], ["C", 0.8333, 0.0, 0.4694], ["C", 0.6667, 0.1667, 0.4694], ["C", 0.8333, 0.5, 0.4694], ["C", 0.0, 0.8333, 0.4694], ["C", 0.0, 0.3333, 0.4694], ["Si", 0.1667, 0.6667, 0.4286], ["Si", 0.3333, 0.0, 0.4286], ["Si", 0.1667, 0.1667, 0.4286], ["Si", 0.3333, 0.5, 0.4286], ["Si", 0.5, 0.8333, 0.4286], ["Si", 0.5, 0.3333, 0.4286], ["Si", 0.6667, 0.6667, 0.4286], ["Si", 0.8333, 0.0, 0.4286], ["Si", 0.6667, 0.1667, 0.4286], ["Si", 0.8333, 0.5, 0.4286], ["Si", 0.0, 0.8333, 0.4286], ["Si", 0.0, 0.3333, 0.4286], ["C", 1.0, 0.5, 0.4152], ["C", 0.1667, 0.8333, 0.4152], ["C", 0.0, 0.0, 0.4152], ["C", 0.1667, 0.3333, 0.4152], ["C", 0.3333, 0.6667, 0.4152], ["C", 0.3333, 0.1667, 0.4152], ["C", 0.5, 0.5, 0.4152], ["C", 0.6667, 0.8333, 0.4152], ["C", 0.5, 1.0, 0.4152], ["C", 0.6667, 0.3333, 0.4152], ["C", 0.8333, 0.6667, 0.4152], ["C", 0.8333, 0.1667, 0.4152], ["Si", 1.0, 0.5, 0.3743], ["Si", 0.1667, 0.8333, 0.3743], ["Si", 0.0, 0.0, 0.3743], ["Si", 0.1667, 0.3333, 0.3743], ["Si", 0.3333, 0.6667, 0.3743], ["Si", 0.3333, 0.1667, 0.3743], ["Si", 0.5, 0.5, 0.3743], ["Si", 0.6667, 0.8333, 0.3743], ["Si", 0.5, 1.0, 0.3743], ["Si", 0.6667, 0.3333, 0.3743], ["Si", 0.8333, 0.6667, 0.3743], ["Si", 0.8333, 0.1667, 0.3743], ["C", 0.1667, 0.6667, 0.3606], ["C", 0.3333, 0.0, 0.3606], ["C", 0.1667, 0.1667, 0.3606], ["C", 0.3333, 0.5, 0.3606], ["C", 0.5, 0.8333, 0.3606], ["C", 0.5, 0.3333, 0.3606], ["C", 0.6667, 0.6667, 0.3606], ["C", 0.8333, 0.0, 0.3606], ["C", 0.6667, 0.1667, 0.3606], ["C", 0.8333, 0.5, 0.3606], ["C", 0.0, 0.8333, 0.3606], ["C", 0.0, 0.3333, 0.3606], ["H", 0.1667, 0.6667, 0.3375], ["H", 0.3333, 0.0, 0.3375], ["H", 0.1667, 0.1667, 0.3375], ["H", 0.3333, 0.5, 0.3375], ["H", 0.5, 0.8333, 0.3375], ["H", 0.5, 0.3333, 0.3375], ["H", 0.6667, 0.6667, 0.3375], ["H", 0.8333, 0.0, 0.3375], ["H", 0.6667, 0.1667, 0.3375], ["H", 0.8333, 0.5, 0.3375], ["H", 0.0, 0.8333, 0.3375], ["H", 0.0, 0.3333, 0.3375], ["Si", 0.0107, 0.4993, 0.9976], ["Si", 0.1645, 0.8345, 0.9983], ["Si", 0.9959, 0.9963, 0.9972], ["Si", 0.1657, 0.3293, 0.9987], ["Si", 0.3341, 0.6662, 0.0099], ["Si", 0.3316, 0.1639, 0.0092], ["Si", 0.5045, 0.5077, 0.9996], ["Si", 0.6674, 0.8327, 0.9993], ["Si", 0.499, 0.9962, 0.9984], ["Si", 0.662, 0.3262, 0.999], ["Si", 0.8341, 0.662, 0.9982], ["Si", 0.8319, 0.1668, 0.9976], ["C", 0.1682, 0.6693, 0.0142], ["C", 0.3337, 0.9978, 0.0137], ["C", 0.1636, 0.1626, 0.0138], ["C", 0.3329, 0.4974, 0.0137], ["C", 0.5017, 0.8335, 0.0144], ["C", 0.4991, 0.3353, 0.0135], ["C", 0.67, 0.6675, 0.0136], ["C", 0.8328, 0.0005, 0.0125], ["C", 0.6639, 0.1626, 0.0129], ["C", 0.8344, 0.4947, 0.0118], ["C", 0.9985, 0.8316, 0.0124], ["C", 0.0013, 0.3303, 0.0129], ["Si", 0.1653, 0.6667, 0.055], ["Si", 0.3333, 0.9991, 0.055], ["Si", 0.1643, 0.1651, 0.0549], ["Si", 0.3329, 0.4988, 0.0551], ["Si", 0.5017, 0.8346, 0.0552], ["Si", 0.5012, 0.3347, 0.055], ["Si", 0.6681, 0.6673, 0.0539], ["Si", 0.8335, 0.9998, 0.0532], ["Si", 0.6669, 0.166, 0.0535], ["Si", 0.8339, 0.4983, 0.053], ["Si", 0.9989, 0.8329, 0.0532], ["Si", 0.9994, 0.3323, 0.0534], ["C", 0.1667, 0.5, 0.0678], ["C", 0.3333, 0.8333, 0.0678], ["C", 0.1667, 1.0, 0.0678], ["C", 0.3333, 0.3333, 0.0678], ["C", 0.5, 0.6667, 0.0678], ["C", 0.5, 0.1667, 0.0678], ["C", 0.6667, 0.5, 0.0678], ["C", 0.8333, 0.8333, 0.0678], ["C", 0.6667, 1.0, 0.0678], ["C", 0.8333, 0.3333, 0.0678], ["C", 0.0, 0.6667, 0.0678], ["C", 0.0, 0.1667, 0.0678], ["Si", 0.1667, 0.5, 0.1087], ["Si", 0.3333, 0.8333, 0.1087], ["Si", 0.1667, 1.0, 0.1087], ["Si", 0.3333, 0.3333, 0.1087], ["Si", 0.5, 0.6667, 0.1087], ["Si", 0.5, 0.1667, 0.1087], ["Si", 0.6667, 0.5, 0.1087], ["Si", 0.8333, 0.8333, 0.1087], ["Si", 0.6667, 1.0, 0.1087], ["Si", 0.8333, 0.3333, 0.1087], ["Si", 0.0, 0.6667, 0.1087], ["Si", 0.0, 0.1667, 0.1087], ["C", 0.1667, 0.6667, 0.1224], ["C", 0.3333, 0.0, 0.1224], ["C", 0.1667, 0.1667, 0.1224], ["C", 0.3333, 0.5, 0.1224], ["C", 0.5, 0.8333, 0.1224], ["C", 0.5, 0.3333, 0.1224], ["C", 0.6667, 0.6667, 0.1224], ["C", 0.8333, 0.0, 0.1224], ["C", 0.6667, 0.1667, 0.1224], ["C", 0.8333, 0.5, 0.1224], ["C", 0.0, 0.8333, 0.1224], ["C", 0.0, 0.3333, 0.1224], ["Si", 0.1667, 0.6667, 0.1631], ["Si", 0.3333, 0.0, 0.1631], ["Si", 0.1667, 0.1667, 0.1631], ["Si", 0.3333, 0.5, 0.1631], ["Si", 0.5, 0.8333, 0.1631], ["Si", 0.5, 0.3333, 0.1631], ["Si", 0.6667, 0.6667, 0.1631], ["Si", 0.8333, 0.0, 0.1631], ["Si", 0.6667, 0.1667, 0.1631], ["Si", 0.8333, 0.5, 0.1631], ["Si", 0.0, 0.8333, 0.1631], ["Si", 0.0, 0.3333, 0.1631], ["C", 1.0, 0.5, 0.1766], ["C", 0.1667, 0.8333, 0.1766], ["C", 0.0, 0.0, 0.1766], ["C", 0.1667, 0.3333, 0.1766], ["C", 0.3333, 0.6667, 0.1766], ["C", 0.3333, 0.1667, 0.1766], ["C", 0.5, 0.5, 0.1766], ["C", 0.6667, 0.8333, 0.1766], ["C", 0.5, 1.0, 0.1766], ["C", 0.6667, 0.3333, 0.1766], ["C", 0.8333, 0.6667, 0.1766], ["C", 0.8333, 0.1667, 0.1766], ["Si", 1.0, 0.5, 0.2175], ["Si", 0.1667, 0.8333, 0.2175], ["Si", 0.0, 0.0, 0.2175], ["Si", 0.1667, 0.3333, 0.2175], ["Si", 0.3333, 0.6667, 0.2175], ["Si", 0.3333, 0.1667, 0.2175], ["Si", 0.5, 0.5, 0.2175], ["Si", 0.6667, 0.8333, 0.2175], ["Si", 0.5, 1.0, 0.2175], ["Si", 0.6667, 0.3333, 0.2175], ["Si", 0.8333, 0.6667, 0.2175], ["Si", 0.8333, 0.1667, 0.2175], ["C", 0.1667, 0.6667, 0.2311], ["C", 0.3333, 0.0, 0.2311], ["C", 0.1667, 0.1667, 0.2311], ["C", 0.3333, 0.5, 0.2311], ["C", 0.5, 0.8333, 0.2311], ["C", 0.5, 0.3333, 0.2311], ["C", 0.6667, 0.6667, 0.2311], ["C", 0.8333, 0.0, 0.2311], ["C", 0.6667, 0.1667, 0.2311], ["C", 0.8333, 0.5, 0.2311], ["C", 0.0, 0.8333, 0.2311], ["C", 0.0, 0.3333, 0.2311], ["H", 0.1667, 0.6667, 0.2542], ["H", 0.3333, 0.0, 0.2542], ["H", 0.1667, 0.1667, 0.2542], ["H", 0.3333, 0.5, 0.2542], ["H", 0.5, 0.8333, 0.2542], ["H", 0.5, 0.3333, 0.2542], ["H", 0.6667, 0.6667, 0.2542], ["H", 0.8333, 0.0, 0.2542], ["H", 0.6667, 0.1667, 0.2542], ["H", 0.8333, 0.5, 0.2542], ["H", 0.0, 0.8333, 0.2542], ["H", 0.0, 0.3333, 0.2542], ["O", 0.9978, 0.2171, 0.834], ["O", 0.0215, 0.8847, 0.6881], ["O", 0.0023, 0.5085, 0.6285], ["N", 0.6328, 0.1141, 0.8118], ["O", 0.3121, 0.5349, 0.9093], ["O", 0.3454, 0.8431, 0.7712], ["O", 0.4818, 0.9687, 0.9643], ["O", 0.5886, 0.925, 0.6732], ["La", 0.8393, 0.2993, 0.851], ["La", 0.2329, 0.3719, 0.8173], ["O", 0.9844, 0.6465, 0.7197], ["La", 0.4106, 0.3262, 0.7411], ["La", 0.3723, 0.6951, 0.8674], ["N", 0.2445, 0.2717, 0.904], ["O", 0.3424, 0.1719, 0.6277], ["La", 0.4358, 0.6794, 0.697], ["La", 0.4006, 0.2312, 0.8693], ["O", 0.1212, 0.3574, 0.7693], ["La", 0.3833, 0.278, 0.9429], ["O", 0.1202, 0.5673, 0.6934], ["O", 0.9994, 0.0095, 0.9627], ["B", 0.5707, 0.915, 0.6432], ["O", 0.1028, 0.5426, 0.7456], ["O", 0.6918, 0.7759, 0.8264], ["La", 0.785, 0.6857, 0.7355], ["B", 0.3306, 0.4882, 0.6366], ["O", 0.0062, 0.0095, 0.6289], ["B", 0.7438, 0.9069, 0.8904], ["O", 0.671, 0.4959, 0.7652], ["B", 0.9807, 0.8903, 0.7763], ["La", 0.3449, 0.0528, 0.8012], ["O", 0.5903, 0.1171, 0.8646], ["B", 0.7519, 0.2705, 0.6407], ["O", 0.2041, 0.8517, 0.6258], ["O", 0.4772, 0.1515, 0.7536], ["La", 0.5912, 0.0632, 0.9181], ["O", 0.179, 0.8356, 0.9642], ["La", 0.032, 0.7079, 0.6633], ["La", 0.0007, 0.1732, 0.9277], ["O", 0.6762, 0.4293, 0.8611], ["La", 0.5894, 0.4526, 0.6632], ["O", 0.3258, 0.6199, 0.6272], ["O", 0.5144, 0.784, 0.7483], ["B", 0.6997, 0.496, 0.8876], ["O", 0.8404, 0.2647, 0.9034], ["La", 0.687, 0.6971, 0.9309], ["La", 0.108, 0.6524, 0.8059], ["B", 0.0682, 0.5827, 0.7195], ["O", 0.3051, 0.9354, 0.6708], ["O", 0.634, 0.3113, 0.9643], ["La", 0.2817, 0.7029, 0.9444], ["N", 0.6499, 0.8609, 0.6282], ["O", 0.5044, 0.5121, 0.9648], ["O", 0.7717, 0.2981, 0.6692], ["O", 0.3437, 0.4449, 0.8642], ["O", 0.8264, 0.6506, 0.9634], ["O", 0.3986, 0.288, 0.8095], ["La", 0.0379, 0.3545, 0.6642], ["O", 0.4637, 0.4943, 0.6247], ["O", 0.6489, 0.8254, 0.965], ["N", 0.4747, 0.9646, 0.6294], ["O", 0.1221, 0.6221, 0.8538], ["La", 0.8459, 0.4397, 0.9366], ["La", 0.7195, 0.5743, 0.8188], ["O", 0.2801, 0.7944, 0.9025], ["La", 0.1955, 0.9214, 0.7317], ["O", 0.8744, 0.4553, 0.8086], ["O", 0.3243, 0.4636, 0.667], ["O", 0.3304, 0.6203, 0.8134], ["La", 0.2181, 0.1324, 0.6712], ["B", 0.297, 0.4164, 0.8937], ["La", 0.8209, 0.9027, 0.6655], ["O", 0.9874, 0.1465, 0.6862], ["N", 0.8851, 0.9489, 0.8893], ["B", 0.4141, 0.8301, 0.7472], ["O", 0.8318, 0.6671, 0.6303], ["B", 0.3365, 0.9288, 0.6426], ["O", 0.8286, 0.1781, 0.9627], ["La", 0.7204, 0.285, 0.7728], ["O", 0.7745, 0.1883, 0.7336], ["N", 0.6037, 0.8506, 0.8972], ["La", 0.5718, 0.1147, 0.7031], ["La", 0.5554, 0.8375, 0.7987], ["O", 0.819, 0.1993, 0.6274], ["O", 0.1973, 0.0198, 0.8466], ["O", 0.426, 0.9123, 0.8352], ["La", 0.0826, 0.7906, 0.8775], ["O", 0.9414, 0.7375, 0.8354], ["N", 0.4624, 0.2643, 0.6942], ["La", 0.9403, 0.9677, 0.8378], ["O", 0.5851, 0.4585, 0.9061], ["O", 0.3844, 0.8629, 0.7202], ["B", 0.1789, 0.4635, 0.7488], ["O", 0.4342, 0.1454, 0.9119], ["O", 0.2898, 0.4868, 0.7315], ["B", 0.554, 0.0488, 0.8381], ["O", 0.8372, 0.5973, 0.8974], ["N", 0.0887, 0.8632, 0.7806], ["O", 0.6715, 0.3183, 0.6256], ["N", 0.186, 0.128, 0.7342], ["O", 0.1841, 0.317, 0.9647], ["N", 0.0498, 0.5171, 0.9622], ["La", 0.9746, 0.1361, 0.7395], ["N", 0.8685, 0.9069, 0.7687], ["O", 0.1931, 0.3538, 0.6252], ["N", 0.6548, 0.6627, 0.6935]]}, "definitions": "The barrier for holes is the channel's valence edge less the insulator's, and that for electrons is the insulator's conduction edge less the channel's. By our own rule, the glass's valence edge passes over one filled level for every 20 anions, which in oxides usually puts it 0.2 to 0.7 eV under the highest, and with nitrogen can put it further. Its conduction edge passes over up to as many empty levels that are spread over fewer than ten atoms.", "run_times": ["r²SCAN and HSE06 on the channel's crystal (8 atoms): 8 s on 16 vCPUs (Intel Xeon).", "melt, quench and vibrations of the glass with PET-MAD, 6 runs (104 atoms): 1,012 to 1,452 s each on 4 vCPUs (Intel Xeon).", "r²SCAN relaxation of the glass in the DFT code, 6 runs (104 atoms): 184 to 1,135 s each on 16 vCPUs (AMD EPYC, Intel Xeon).", "levels of the glass in the DFT code, once with HSE06 and twice with dielectric-dependent PBE0, 6 runs (104 atoms): 271 to 829 s each on 16 vCPUs (AMD EPYC, Intel Xeon).", "melt and quench of the insulator on the channel with PET-MAD, 10 runs (274 atoms): 1,111 to 4,411 s each on 16 vCPUs (AMD EPYC).", "r²SCAN relaxation of the stack in the DFT code, 10 runs (370 atoms): 212 to 639 s each on 16 vCPUs (AMD EPYC, Intel Xeon)."]}